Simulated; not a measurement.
{"film": "amorphous La₂Hf₂O₇", "gas": "H₂", "bond": "Hf–O", "reaction": "Hf–O + H₂ → Hf–H + H–O", "method": "Plane-wave PAW DFT in VASP 6.6.1, at Γ, in fixed periodic cells with one molecule and no spin. The learned potential PET-MAD, with D3(BJ), proposed paths from each bond's roomiest sides, chose the bonds that DFT repeats, and chose the optimiser's steps. r²SCAN+rVV10 converged every minimum and saddle on its own forces at 400 eV, and relaxed down both sides of each saddle. Vibrations, and the energies that an outcome or a doubt quotes, are also at those settings. The other energies are single points at those structures, at 600 eV and with harder PAW datasets for most non-metals, in r²SCAN+rVV10, r²SCAN, rev-vdW-DF2 and PBE0-D3(BJ), of which the last three may prefer other structures. The top and the products were also tried as a triplet and with opposed spins, in r²SCAN+rVV10.", "cells": "The film is modelled by 6 periodic cells, with no surface, which were chosen from 8 for a low energy and a wide gap. First the learned potential PET-MAD-S 1.6 quenched them from the melt at a median of about 80 K/ps, with springs to keep hot anions from pairing. r²SCAN, in an earlier build of our DFT code, then aged each by keeping whichever of over 100 local disturbances lowered it, and r²SCAN+rVV10 relaxed it to zero stress. This record uses 2 of them, with their atoms relaxed again in VASP.", "atoms_in_a_cell": {"Hf": 20, "La": 20, "O": 70}, "check_against_measurements": "These reactions missed our check against the literature, which is thin, and covers only H₂O and H₂ at Si–O, Ge–O, Si–Si and Si–N. With zero-point energies, r²SCAN+rVV10's lowest energies of reaction were 0.5 to 1.6 eV under four measured enthalpies, in silica, a sodium silicate and amorphous silicon, with one sign right. That mean error of 1.1 eV, or 530% of their size, misses both our first mark of 35% and the looser 0.3 eV that replaced it. Looking afterwards, we found each measured value between our lowest and typical ones, so these quickly made cells' most strained bonds are probably weaker than those that such measurements see. Only two of three measured orders were right, as H₂ came out harder to free from silicon than from its nitride. Two barriers met their mark of 25% on average, which says little: H₂'s release from silicon was 36% too high, and SiO₂'s typical barrier for H₂O matched a value that a model only extrapolates from the growth of cracks.", "known_errors": "In 14 such reactions of small molecules, all four functionals put the top too low against CCSD(T), by 0.16 to 0.23 eV on average (12 to 18%). So their agreement doesn't bound the error, and a rate may be 10³ to 10⁴ times too high at 25 °C, though tunnelling would raise the true one. Their energies of reaction were 0.03 to 0.05 eV off (4 to 8%). At 26 bonds in films, none of them a sulphide or selenide, our second DFT code agreed in r²SCAN+rVV10 to about 0.01 eV (1 to 2%). So did a 2×2×2 mesh, but for In₂O₃ and silicon's Si–Si, where it was 0.05 to 0.08 eV higher (3 to 13%). The search can miss the molecule's lowest pose near a bond, which leaves a barrier too low. The rest is by the learned potential. In a cell twice as wide, tops moved by 0.05 eV on average (3%) and products by 0.08 eV (13%), mostly down. The choice of random bonds leaves a typical value unsure by about 0.2 eV (11% of a top, and 27% of an energy of reaction), and a lowest value depends on these cells' few most strained bonds. The search is less sure in a film with a metal. In three of six such cases, twice the effort found a top or products 0.3 to 0.4 eV lower (about half the lowest values' mean size). It moved medians by up to 0.4 eV (45% of their mean size) for H₂O, and by up to 1.9 eV (160%) for HBr in Al₂O₃, so a large molecule's typical values in a dense film mean little.", "definitions": "The molecule H–Y splits across one of the film's bonds M–X, to give M–Y and X–H. Here M is Hf, X is O, and Y is the molecule's other H. At a metal, Y usually ends among several cations, of which M is only one and needn't be the nearest, so a film's different bonds can give much the same products. Energies over the free gas include the strain of making room in a cell of fixed volume, which a surface would spare, and which can outweigh the bonds' own energies in a dense film or for a large molecule. The molecule reacts alone, inside the film. A second molecule, a surface, a charge or a radical can lower the barrier greatly. Other reactions, as where H goes to an atom that isn't bonded to M, weren't searched, and may be easier or end lower. These products too may lie lower once they have moved further apart. The top is the path's highest saddle, and the barrier counts from the lowest minimum found before it, which is usually the intact molecule near the bond or bound to M. Its way through the film to that minimum isn't included, and may be the slower step. The potential also proposed other forms of the molecule and of the products near the path's two ends, and the ways between those and the path weren't followed. The energy of reaction is that of the products' lowest form found. Where the film relaxed lower once the gas was taken away, energies count from that. Rates are for one bond, by harmonic transition-state theory, with no tunnelling or back reaction. Only the molecule, M, X and X's own H vibrate, none more softly than 60 cm⁻¹. A prefactor goes with the barrier as given, and so holds the zero-point term. The rate at 1 bar is the rate once there times the chance that a molecule is there, in equilibrium with an ideal gas, and free energies have each gas at 1 bar. The film needn't last at these temperatures.", "search": "The cells have 239 such bonds. The potential searched 16 at random, and 16 more whose tops or products were their cell's lowest in a quicker look at the rest. At the random ones it found a saddle at 10, the molecule splitting at another bond first at 3, the molecule falling apart once it was put there at 2 and products that didn't last at 1. Those counts aren't DFT's.", "summary_eV": {"the lowest top over the free gas": {"r²SCAN+rVV10": 0.52, "r²SCAN": 0.66, "rev-vdW-DF2": 0.61, "PBE0-D3(BJ)": 0.5, "note": "By the potential, the molecule splits at another bond first at 3 of 16 random bonds, so it may have easier ways to react. It isn't known whether the film goes back to what it was once the gas is taken away."}, "the barrier at the bond with the lowest top": {"r²SCAN+rVV10": 0.11, "r²SCAN": 0.12, "rev-vdW-DF2": 0.1, "PBE0-D3(BJ)": 0.14, "note": "By the potential, the molecule splits at another bond first at 3 of 16 random bonds, so it may have easier ways to react. It isn't known whether the film goes back to what it was once the gas is taken away."}, "a typical barrier": {"note": "None is given at a metal, where it would mostly measure dragging a bound molecule from another cation to a crowded bond."}}, "methods_agree_on": {"the sign of the lowest energy of reaction": false, "the order of the bonds' tops": true, "the order of their energies of reaction": true}, "bonds": [{"cell": 1, "atoms_M_and_X": [13, 49], "chosen_for": "being typical", "no_result": "r²SCAN+rVV10 gave no result here. The search hadn't ended after 31 DFT calculations."}, {"cell": 1, "atoms_M_and_X": [16, 68], "chosen_for": "being typical", "no_result": "r²SCAN+rVV10 gave no result here. The search hadn't ended after 27 DFT calculations."}, {"cell": 1, "atoms_M_and_X": [17, 41], "chosen_for": "a low top", "no_result": "r²SCAN+rVV10 gave no result here. The search hadn't ended after 55 DFT calculations."}, {"cell": 1, "atoms_M_and_X": [20, 73], "chosen_for": "a low top and low products", "outcome": "The path has one saddle. The products' lowest form is 0.09 eV under the path's own end.", "over_the_free_gas_and_the_bare_film_eV": {"before the top": {"r²SCAN+rVV10": 0.41, "r²SCAN": 0.54, "rev-vdW-DF2": 0.51, "PBE0-D3(BJ)": 0.35}, "top": {"r²SCAN+rVV10": 0.52, "r²SCAN": 0.66, "rev-vdW-DF2": 0.61, "PBE0-D3(BJ)": 0.5}, "products": {"r²SCAN+rVV10": -0.02, "r²SCAN": 0.12, "rev-vdW-DF2": 0.09, "PBE0-D3(BJ)": -0.19}}, "barrier_eV": {"r²SCAN+rVV10": 0.11, "r²SCAN": 0.12, "rev-vdW-DF2": 0.1, "PBE0-D3(BJ)": 0.14}, "r²SCAN+rVV10": {"zero-point_energies_to_add_eV": {"before the top": 0.17, "top": 0.11, "products": 0.21}, "top's_imaginary_wavenumber_with_the_rest_of_the_film_held_per_cm": 383, "bare_film": {"M's_neighbours_Å": "O 1.96, O 2.01, O 2.08, O 2.09, O 2.15, O 2.44", "X's_neighbours_Å": "Hf 2.06, Hf 2.15, La 2.60, La 2.86", "angles_at_X_from_M_degrees": [90, 123, 126], "distances_Å": {"M–X": 2.15}, "Bader_charges": {"M": 2.58, "X": -1.37}, "gap_at_Γ_eV": {"r²SCAN+rVV10": 4.2, "PBE0-D3(BJ)": 5.87}}, "before the top": {"distances_Å": {"M–X": 3.87, "M–Y": 2.42, "Y–H": 0.77, "X–H": 2.2}, "Bader_charges": {"M": 2.5, "X": -1.35, "Y": -0.02, "H": -0.02}, "Y's_neighbours_Å": "H 0.77", "other_bonds_changed": {"made": {"Hf–O": 1, "Hf–O(X)": 1, "La–O(X)": 1}, "parted": {"Hf–O(X)": 1, "La–O": 1, "La–O(X)": 1}}, "gap_at_Γ_eV": {"r²SCAN+rVV10": 4.04, "PBE0-D3(BJ)": 5.89}}, "top": {"distances_Å": {"M–X": 3.77, "M–Y": 2.41, "Y–H": 0.87, "X–H": 1.47}, "Bader_charges": {"M": 2.51, "X": -1.33, "Y": -0.38, "H": 0.28}, "other_bonds_changed": {"made": {"Hf–O": 2, "Hf–O(X)": 1, "La–O(X)": 1}, "parted": {"Hf–O(X)": 1, "La–O": 1}}, "gap_at_Γ_eV": {"r²SCAN+rVV10": 4.07, "PBE0-D3(BJ)": 5.9}}, "products": {"distances_Å": {"M–X": 3.86, "M–Y": 2.1, "Y–H": 2.39, "X–H": 1.0}, "Bader_charges": {"M": 2.53, "X": -1.4, "Y": -0.62, "H": 0.64}, "Y's_neighbours_Å": "Hf 2.07, Hf 2.10", "other_bonds_changed": {"made": {"Hf–O": 2, "Hf–H(Y)": 1, "Hf–O(X)": 1, "La–O(X)": 1}, "parted": {"Hf–O(X)": 1, "La–O": 2}}, "gap_at_Γ_eV": {"r²SCAN+rVV10": 4.06, "PBE0-D3(BJ)": 5.9}}, "atoms_about_M_at_the_top_Å": "Hf(M) 0.00 0.00 0.00; O 0.90 1.45 -0.94; O -1.86 0.50 -0.45; O 0.19 -1.45 1.35; O -0.18 -1.23 -1.59; O -0.56 1.42 1.67; H(Y) 2.29 -0.64 -0.35; H(H) 2.28 -1.35 -0.86; La 1.33 -3.38 0.42; O(X) 2.19 -2.53 -1.72; Hf 0.93 -1.71 -3.25; O 1.90 0.12 -3.36; O 2.97 -1.95 1.84; Hf 4.17 -0.43 1.04; O 4.20 1.32 -0.18; La 4.18 -0.15 -2.51; O 4.86 -1.37 -0.64; O 2.33 -2.77 -4.32; La 3.14 -4.55 -2.83", "rates": {"25 °C": {"log10_prefactor_per_s": 13.8, "log10_rate_once_there_per_s": 11.9, "log10_rate_at_1_bar_per_s": -3.2, "its_range_over_the_methods": [-5.6, -2.8], "free_energy_of_reaction_eV": 0.5}, "400 °C": {"log10_prefactor_per_s": 13.3, "log10_rate_once_there_per_s": 12.4, "log10_rate_at_1_bar_per_s": 2.1, "its_range_over_the_methods": [1.1, 2.3], "free_energy_of_reaction_eV": 1.01}, "900 °C": {"log10_prefactor_per_s": 13.1, "log10_rate_once_there_per_s": 12.6, "log10_rate_at_1_bar_per_s": 4.0, "its_range_over_the_methods": [3.4, 4.1], "free_energy_of_reaction_eV": 1.68}}}, "doubts": ["It isn't known whether the film goes back to what it was once the gas is taken away."]}, {"cell": 1, "atoms_M_and_X": [20, 79], "chosen_for": "being typical", "no_result": "r²SCAN+rVV10 gave no result here. The search hadn't ended after 51 DFT calculations."}, {"cell": 2, "atoms_M_and_X": [1, 46], "chosen_for": "being typical", "no_result": "r²SCAN+rVV10 gave no result here. The products didn't come to rest."}, {"cell": 2, "atoms_M_and_X": [7, 41], "chosen_for": "being typical", "no_result": "r²SCAN+rVV10 gave no result here. The search hadn't ended after 23 DFT calculations."}, {"cell": 2, "atoms_M_and_X": [10, 62], "chosen_for": "a low top", "outcome": "The path has one saddle. With the rest of the film held, the reacting atoms have no unstable vibration at the top, so their softest stands in for it, and any rate is rougher. M and X stay bonded in the products.", "over_the_free_gas_and_the_bare_film_eV": {"before the top": {"r²SCAN+rVV10": 0.21, "r²SCAN": 0.34, "rev-vdW-DF2": 0.28, "PBE0-D3(BJ)": 0.14}, "top": {"r²SCAN+rVV10": 0.9, "r²SCAN": 1.02, "rev-vdW-DF2": 1.04, "PBE0-D3(BJ)": 0.68}, "products": {"r²SCAN+rVV10": 0.53, "r²SCAN": 0.66, "rev-vdW-DF2": 0.64, "PBE0-D3(BJ)": 0.28}}, "barrier_eV": {"r²SCAN+rVV10": 0.69, "r²SCAN": 0.69, "rev-vdW-DF2": 0.76, "PBE0-D3(BJ)": 0.55}, "r²SCAN+rVV10": {"zero-point_energies_to_add_eV": {"before the top": 0.17, "top": 0.15, "products": 0.23}, "bare_film": {"M's_neighbours_Å": "O 1.98, O 2.06, O 2.08, O 2.09, O 2.15, O 2.32", "X's_neighbours_Å": "Hf 1.98, La 2.38, La 2.69", "angles_at_X_from_M_degrees": [106, 128], "distances_Å": {"M–X": 1.98}, "Bader_charges": {"M": 2.57, "X": -1.34}, "gap_at_Γ_eV": {"r²SCAN+rVV10": 4.23, "PBE0-D3(BJ)": 6.05}}, "before the top": {"distances_Å": {"M–X": 1.97, "M–Y": 3.91, "Y–H": 0.76, "X–H": 2.53}, "Bader_charges": {"M": 2.57, "X": -1.33, "Y": -0.02, "H": -0.02}, "Y's_neighbours_Å": "H 0.76", "gap_at_Γ_eV": {"r²SCAN+rVV10": 4.23, "PBE0-D3(BJ)": 6.09}}, "top": {"distances_Å": {"M–X": 2.12, "M–Y": 2.83, "Y–H": 1.2, "X–H": 1.05}, "Bader_charges": {"M": 2.6, "X": -1.36, "Y": -0.58, "H": 0.54}, "other_bonds_changed": {"made": {"La–H(Y)": 2, "La–O(X)": 1}, "parted": {"La–O(X)": 1, "La–O": 1}}, "gap_at_Γ_eV": {"r²SCAN+rVV10": 3.67, "PBE0-D3(BJ)": 5.36}}, "products": {"distances_Å": {"M–X": 2.23, "M–Y": 2.02, "Y–H": 1.94, "X–H": 0.97}, "Bader_charges": {"M": 2.56, "X": -1.34, "Y": -0.62, "H": 0.61}, "Y's_neighbours_Å": "Hf 2.02, La 2.37, La 2.60", "other_bonds_changed": {"made": {"La–O(X)": 1, "La–O": 1, "La–H(Y)": 1}, "parted": {"La–O(X)": 1, "La–O": 1}}, "gap_at_Γ_eV": {"r²SCAN+rVV10": 4.08, "PBE0-D3(BJ)": 5.83}}, "atoms_about_M_at_the_top_Å": "Hf(M) 0.00 0.00 0.00; O -1.48 1.39 -0.28; O -0.65 -0.66 -1.84; O 0.90 0.98 1.58; O(X) -0.66 -1.81 0.89; O 1.61 -1.30 -0.52; O 1.28 1.43 -1.02; H(H) -1.67 -1.63 0.69; H(Y) -2.63 -1.00 0.32; La -0.08 -2.99 -1.55; O 1.78 -1.99 2.26; La -3.12 -0.22 -1.88; La -3.68 0.24 2.03; La -0.27 -3.17 2.87; O -4.95 -0.43 -0.08; O -4.22 -2.00 2.59", "rates": {"25 °C": {"log10_prefactor_per_s": 12.8, "log10_rate_once_there_per_s": 1.1, "log10_rate_at_1_bar_per_s": -10.5, "its_range_over_the_methods": [-12.7, -6.8], "free_energy_of_reaction_eV": 1.06}, "400 °C": {"log10_prefactor_per_s": 12.5, "log10_rate_once_there_per_s": 7.3, "log10_rate_at_1_bar_per_s": -1.3, "its_range_over_the_methods": [-2.3, 0.3], "free_energy_of_reaction_eV": 1.55}, "900 °C": {"log10_prefactor_per_s": 12.3, "log10_rate_once_there_per_s": 9.3, "log10_rate_at_1_bar_per_s": 1.8, "its_range_over_the_methods": [1.2, 2.8], "free_energy_of_reaction_eV": 2.21}}}, "doubts": ["It isn't known whether the film goes back to what it was once the gas is taken away."]}, {"cell": 2, "atoms_M_and_X": [17, 96], "chosen_for": "being typical", "no_result": "r²SCAN+rVV10 gave no result here. The search hadn't ended after 48 DFT calculations."}], "run_times": ["a relaxation of the film alone, in VASP, with no result: 7,528 s on 16 vCPUs (Intel Xeon).", "r²SCAN+rVV10 relaxation of the film alone, in VASP, 2 runs (110 atoms): 914 to 8,326 s each on 16 vCPUs (AMD EPYC).", "a search for the reaction's paths with the learned potential PET-MAD and D3(BJ), 2 runs (112 atoms): 7,387 to 8,335 s each on 8 vCPUs (AMD EPYC).", "r²SCAN+rVV10 search for the saddle and its two sides, in VASP, with the learned potential PET-MAD choosing the steps, 9 runs (112 atoms): 3,433 to 29,557 s each on 16 vCPUs (AMD EPYC, Intel Xeon).", "r²SCAN+rVV10 relaxation of the products, in VASP, with the learned potential PET-MAD choosing the steps, 9 runs (112 atoms): 878 to 25,999 s each on 16 vCPUs (AMD EPYC, Intel Xeon).", "single points in r²SCAN+rVV10, then rev-vdW-DF2, then r²SCAN, then PBE0-D3(BJ), in VASP, 9 runs (2 to 112 atoms): 162 to 23,255 s each on 16 vCPUs (AMD EPYC, Intel Xeon).", "r²SCAN+rVV10 vibrations of the reacting atoms, by finite differences, in VASP, 8 runs (110 to 112 atoms): 3,251 to 24,982 s each on 16 vCPUs (AMD EPYC, Intel Xeon).", "single points with other spins, in VASP, with no result as it passed its time limit, 3 runs: 10,804 s each on 16 vCPUs (AMD EPYC, Intel Xeon).", "r²SCAN+rVV10 single points with no spin, opposed spins and as a triplet, in VASP, 3 runs (112 atoms): 4,769 to 7,553 s each on 32 vCPUs (AMD EPYC, Intel Xeon).", "r²SCAN+rVV10 single points with no spin, opposed spins and as a triplet, in VASP (112 atoms): 7,813 s on 16 vCPUs (AMD EPYC).", "r²SCAN+rVV10 relaxation of the film once the gas is taken out, in VASP, with the learned potential PET-MAD choosing the steps, 2 runs (110 atoms): 6,593 to 12,424 s each on 16 vCPUs (AMD EPYC, Intel Xeon).", "r²SCAN+rVV10 relaxation and vibrations of the free gas, in VASP (2 atoms): 198 s on 16 vCPUs (AMD EPYC)."]}